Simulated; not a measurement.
{"film": "amorphous SiO₂ of low density", "guest": "Hf", "charge": "+1", "method": "Plane-wave PAW DFT in our DFT code, at Γ, in fixed periodic cells with one added atom of the guest. Many starts were proposed by a learned potential, and r²SCAN found every structure here, with a cutoff of 330 eV, coarse grids and a held total spin. Energies are single points at those structures, with a free spin and the program's search for lower electronic states, in r²SCAN, r²SCAN+rVV10 and PBEsol at 570 eV, and in HSE06 and DD-PBE0 at 510 eV. (The cutoffs are smooth, and the program's warnings quote their upper ends, 10% higher.) Another method may prefer another site, spin or path than r²SCAN's. DD-PBE0 is PBE0 with 1/ε∞ of exact exchange, here 0.51. A full shell with a wide gap was tested for a magnetic state only in r²SCAN. There is no spin–orbit coupling, and no thermal or zero-point term. A cell's highest filled and lowest empty Kohn–Sham levels are given where they lie at the guest, shifted for its images, which can put them outside the gap.", "cells": "The film is modelled by 5 periodic cells, with no surface, which were chosen from 12 for a low energy and a wide gap. Each was built from chosen groups, with no dangling bond, by Wooten, Winer and Weaire's bond switching on our own rough springs, at a chosen 1.8 g/cm³, so its chemistry is assumed, and a deposited film has more defects. The learned potential PET-MAD-S 1.6 then relaxed each, with or without a brief anneal, and kept whichever of 60 or more local disturbances lowered it, and r²SCAN+rVV10 relaxed it to zero stress. This record uses 2 of them.", "check_against_measurements": "This film and charge haven't been checked. In the method's main check, which it missed, singly charged ions' barriers in SiO₂ and As₂Se₃ were about a quarter too low. Six looser comparisons were from 56% too low to 31% too high, and four disputed or doubtful measurements were missed by factors of 2 to 9.", "known_errors": "Cells' barriers scatter by a median 21% of their mean. A missed chain leaves a barrier too high, and a missed site too low. Searched twice as hard from another seed, 11 barriers under 2.8 eV moved by a mean of 7% (37% at worst). Higher ones are usually too high: 11 moved by a mean of 12% (39% at worst), mostly downwards. The RPA, at r²SCAN's structures, differed from 113 full shells' barriers by a mean of 4%, and VASP's r²SCAN from 14 barriers by 1%. In cells four times as large, 9 barriers at charge +1 moved by a mean of 1.4%, and 3 other saddles weren't found again. Real films have rarer and deeper traps, and other defects, than a few small cells do.", "film_alone": {"atoms_in_a_cell": {"Si": 36, "O": 72}, "density_g_per_cm3": 1.97, "r²SCAN_permittivity_at_Γ_as_a_median_of_three_cells": {"static": 3.31, "optical": 1.98}, "gap_at_Γ_eV": {"r²SCAN": 6.48, "r²SCAN+rVV10": 6.36, "PBEsol": 5.73, "HSE06": 7.53, "DD-PBE0": 10.99}}, "definitions": "A cell's barrier is the highest top on the lowest chain of hops found that takes the guest from its lowest site to a site at least 10 Å away, and counts from the lowest site. The search, in r²SCAN, pulled the guest from the low sites in many directions, ran elastic bands between some of them, converged the saddles that mattered, and relaxed to both sides of each. The other methods were run only at the first site and r²SCAN's one or two highest tops, so they can miss their own highest. It's that atom's own barrier, with no field and no other defect. The charge is the whole cell's, and the barrier has no correction for its images. The film's strain energy is that of its atoms as they stand, with the guest taken away, over the untouched film. Its lasting change compares the last site with the first, each emptied and relaxed. Two of the film's atoms count as bonded up to 0.33 Å over their covalent radii's sum, unless both are Si, Ge, B or P and they share two or more N, O or C neighbours. A bond is listed as broken or made only if their distance also changes by over 0.5 Å, and a metal's contacts with metals, Si or Ge aren't listed.", "this_charge's_mean_energy_over_the_stablest_at_mid-gap_eV": {"r²SCAN": 0.0, "HSE06": 0.0}, "mean_barrier_eV": {"r²SCAN": 3.4, "r²SCAN+rVV10": 3.32, "PBEsol": 3.11, "HSE06": 3.59, "DD-PBE0": 3.89}, "methods_spread_percent_of_r²SCAN's": 23, "methods_agree_on_the_cells'_order": false, "rates": {"about": "log₁₀ of the rate a second of such a move, from each method's mean barrier, with an assumed prefactor of 10¹³ a second, no field, and the film and the charge unchanged. An error of 0.2 eV is 1.5 powers of ten at 400 °C.", "100 °C": {"r²SCAN": -32.9, "r²SCAN+rVV10": -31.8, "PBEsol": -29.0, "HSE06": -35.5, "DD-PBE0": -39.5, "r²SCAN's_slowest_and_fastest_cells": [-33.0, -32.7]}, "400 °C": {"r²SCAN": -12.5, "r²SCAN+rVV10": -11.9, "PBEsol": -10.3, "HSE06": -13.9, "DD-PBE0": -16.1, "r²SCAN's_slowest_and_fastest_cells": [-12.5, -12.3]}}, "by_cell": {"cell 1": {"search": "344 pulls (94 of them drawing together atoms of the film that had lost a bond) and 15 bands met 181 sites and 13 converged saddles, in 13,118 force calls, of which the last 7,646 gained little or nothing.", "barrier_eV": {"r²SCAN": 3.39, "r²SCAN+rVV10": 3.29, "PBEsol": 3.2, "HSE06": 3.67, "DD-PBE0": 3.81}, "r²SCAN": {"lowest_site": {"film's_bonds_changed": {"broken": {"Si–O": 2}}, "neighbours_Å": "O 1.91, O 1.91, O 2.07, O 2.22, O 2.25", "guest's_Bader_charge_e": 2.59, "cell's_moment_μB": 1.0, "guest's_Hirshfeld_moment_μB": 0.24, "highest_filled_level": {"over_the_film's_valence_edge_eV": 2.1, "share_on_the_guest": 0.16}, "lowest_empty_level": {"over_the_film's_valence_edge_eV": 3.82, "share_on_the_guest": 0.22}, "film's_strain_energy_eV": 11.53, "atoms_within_3.6_Å_of_the_guest_xyz": "O -1.20 1.34 -0.64; O -0.60 -1.78 -0.36; O 1.68 0.31 -1.18; O -0.48 0.35 2.14; O 1.13 1.76 0.83; Si 2.61 0.82 0.43; Si 0.30 1.87 2.23; Si -2.18 1.72 -1.87; Si -1.86 -0.23 2.95; Si -0.99 -3.21 -1.03; Si 2.43 -0.30 -2.53; O -3.01 -0.16 1.83"}, "highest_top": {"distance_from_the_lowest_site_Å": 6.1, "film's_bonds_changed_since_then": {"broken": {"Si–O": 2}, "made": {"Si–Si": 1, "Si–O": 2}}, "neighbours_Å": "O 1.74, O 2.20, O 2.27, O 2.31", "guest's_Bader_charge_e": 1.9, "cell's_moment_μB": 1.0, "guest's_Hirshfeld_moment_μB": 0.72, "highest_filled_level": {"over_the_film's_valence_edge_eV": 3.0, "share_on_the_guest": 0.63}, "lowest_empty_level": {"over_the_film's_valence_edge_eV": 4.8, "share_on_the_guest": 0.39}, "film's_strain_energy_eV": 9.49, "atoms_within_3.6_Å_of_the_guest_xyz": "O 1.15 0.52 1.19; O 0.33 0.92 -1.98; O -1.78 0.23 1.39; O -0.53 -1.86 1.26; O 2.64 1.08 -0.84; O -0.47 2.49 1.61; Si -1.60 -1.12 2.31; Si -1.93 1.86 1.73; Si 0.92 -2.67 1.56; Si 1.97 1.15 -2.28; Si -1.09 1.34 -2.84; O 1.94 -1.67 2.28; O -2.07 2.06 -1.81; O 1.51 -3.24 0.19"}, "hops": [{"top_eV": 1.08, "top_is": "the highest point of a pull or a band, as no saddle converged", "neighbours_at_the_top_Å": "O 1.91, O 1.97, O 2.10, O 2.21, O 2.36", "next_site_eV": 0.17, "neighbours_there_Å": "O 1.88, O 1.92, O 2.03, O 2.13, O 2.25", "guest_moves_Å": 0.1, "film's_largest_move_Å": 1.4}, {"top_eV": 2.27, "top_is": "the highest point of a pull or a band, as no saddle converged", "neighbours_at_the_top_Å": "O 1.95, O 2.14, O 2.29, O 2.29, O 2.36, O 2.37", "next_site_eV": 0.96, "neighbours_there_Å": "O 1.89, O 2.11, O 2.24, O 2.25, O 2.29", "guest_moves_Å": 1.7, "film's_largest_move_Å": 1.4, "lesser_sites_passed": 3}, {"top_eV": 1.81, "top_is": "the highest point of a pull or a band, as no saddle converged", "neighbours_at_the_top_Å": "O 1.89, O 2.09, O 2.16, O 2.25, O 2.92", "next_site_eV": 0.9, "neighbours_there_Å": "O 1.88, O 1.93, O 2.23, O 2.32, O 2.70", "guest_moves_Å": 1.0, "film's_largest_move_Å": 1.8}, {"top_eV": 3.39, "neighbours_at_the_top_Å": "O 1.74, O 2.20, O 2.27, O 2.31", "next_site_eV": 2.26, "neighbours_there_Å": "O 1.84, O 2.19, O 2.20, O 2.39, O 2.42, O 2.82", "guest_moves_Å": 3.9, "film's_largest_move_Å": 3.1, "lesser_sites_passed": 4}, {"top_eV": 3.14, "neighbours_at_the_top_Å": "O 1.73, O 2.25, O 2.36, O 2.37, O 2.71", "next_site_eV": 2.37, "neighbours_there_Å": "O 1.73, O 2.26, O 2.27, O 2.85", "guest_moves_Å": 2.9, "film's_largest_move_Å": 3.8, "lesser_sites_passed": 1}, {"top_eV": 2.97, "neighbours_at_the_top_Å": "O 1.73, O 2.19, O 2.58, O 2.76", "next_site_eV": 2.82, "neighbours_there_Å": "O 1.73, O 2.26, O 2.30, O 2.71", "guest_moves_Å": 2.0, "film's_largest_move_Å": 2.2}], "film's_bonds_changed_at_the_end": {"broken": {"Si–O": 2}, "made": {"Si–Si": 1, "Si–O": 2}}, "lasting_change_in_the_film_eV": 6.96}}, "cell 2": {"search": "12 paths that a learned potential proposed, 1607 pulls (471 of them drawing together atoms of the film that had lost a bond) and 27 bands met 587 sites and 128 converged saddles, in 56,076 force calls, of which the last 14,427 gained little or nothing. It had gone on from a lower site that was found after it first ended.", "barrier_eV": {"r²SCAN": 3.41, "r²SCAN+rVV10": 3.35, "PBEsol": 3.03, "HSE06": 3.51, "DD-PBE0": 3.96}, "r²SCAN": {"lowest_site": {"film's_bonds_changed": {"broken": {"Si–O": 2}, "made": {"Si–Si": 1}}, "neighbours_Å": "O 1.88, O 1.91, O 2.21, O 2.32", "cell's_moment_μB": 1.0, "guest's_Hirshfeld_moment_μB": 0.86, "highest_filled_level": {"over_the_film's_valence_edge_eV": 1.93, "share_on_the_guest": 0.77}, "lowest_empty_level": {"over_the_film's_valence_edge_eV": 4.2, "share_on_the_guest": 0.61}, "film's_strain_energy_eV": 9.32, "atoms_within_3.6_Å_of_the_guest_xyz": "O 0.43 -0.53 1.76; O -0.59 -1.72 -0.61; O 0.94 2.00 -0.18; O 0.61 0.56 -2.17; Si 1.29 2.06 -1.83; Si 0.37 -1.94 2.57; Si -0.92 -2.55 -1.95; Si 0.31 -0.53 -3.47; O -1.01 -1.37 -3.09"}, "highest_top": {"distance_from_the_lowest_site_Å": 7.3, "film's_bonds_changed_since_then": {"broken": {"Si–Si": 1, "Si–O": 2}, "made": {"Si–Si": 1, "Si–O": 2}}, "neighbours_Å": "O 1.86, O 2.02, O 2.34, O 2.73, O 3.00", "guest's_Bader_charge_e": 2.09, "cell's_moment_μB": 1.0, "guest's_Hirshfeld_moment_μB": 0.81, "highest_filled_level": {"over_the_film's_valence_edge_eV": 1.9, "share_on_the_guest": 0.73}, "lowest_empty_level": {"over_the_film's_valence_edge_eV": 4.0, "share_on_the_guest": 0.73}, "film's_strain_energy_eV": 11.11, "atoms_within_3.6_Å_of_the_guest_xyz": "O -1.76 -0.34 -0.50; O 0.20 -0.82 -1.83; O 1.78 1.36 -0.66; O 1.06 1.94 1.61; O -1.61 -1.25 2.20; Si -2.09 -0.80 -2.17; Si 1.61 2.74 0.29; O -1.91 2.50 0.74; Si 1.49 -1.52 -2.59; O -1.51 2.44 -1.81; Si 2.52 0.98 -2.12; O 2.76 -0.62 -2.07; O 0.36 3.57 -0.29"}, "hops": [{"top_eV": 2.82, "neighbours_at_the_top_Å": "O 1.84, O 2.23, O 2.29, O 2.34, O 2.78, O 2.97", "next_site_eV": 0.92, "neighbours_there_Å": "O 1.94, O 2.30, O 2.54, O 2.58, O 2.60, Si 2.62, O 2.64", "guest_moves_Å": 3.1, "film's_largest_move_Å": 1.4, "lesser_sites_passed": 3}, {"top_eV": 2.08, "neighbours_at_the_top_Å": "O 2.00, O 2.05, O 2.32, O 2.37, O 2.48, Si 2.58, O 2.91", "next_site_eV": 0.53, "neighbours_there_Å": "O 1.92, O 2.14, O 2.15, O 2.37, O 2.38, O 2.75", "guest_moves_Å": 0.7, "film's_largest_move_Å": 1.1, "lesser_sites_passed": 1}, {"top_eV": 1.73, "neighbours_at_the_top_Å": "O 1.92, O 1.97, O 2.01, O 2.24, O 2.29, O 2.37", "next_site_eV": 0.28, "neighbours_there_Å": "O 1.95, O 1.98, O 2.04, O 2.13, O 2.28, O 2.43, O 2.79", "guest_moves_Å": 1.3, "film's_largest_move_Å": 2.7, "lesser_sites_passed": 2}, {"top_eV": 2.06, "top_is": "the highest point of a pull or a band, as no saddle converged", "neighbours_at_the_top_Å": "O 1.90, O 2.07, O 2.09, O 2.18, O 2.23, O 2.31, O 2.45", "next_site_eV": 1.0, "neighbours_there_Å": "O 1.92, O 2.10, O 2.18, O 2.26, O 2.29", "guest_moves_Å": 1.1, "film's_largest_move_Å": 2.2}, {"top_eV": 3.35, "neighbours_at_the_top_Å": "O 1.91, O 2.01, O 2.19, O 2.27, O 2.41, O 2.61", "next_site_eV": 2.63, "neighbours_there_Å": "O 1.92, O 1.92, O 2.25, O 2.34, O 2.45, O 2.49", "guest_moves_Å": 2.1, "film's_largest_move_Å": 1.5, "lesser_sites_passed": 2}, {"top_eV": 3.41, "neighbours_at_the_top_Å": "O 1.86, O 2.02, O 2.34, O 2.73, O 3.00", "next_site_eV": 2.78, "neighbours_there_Å": "O 1.75, O 2.25, O 2.29, O 2.42, O 2.59", "guest_moves_Å": 5.1, "film's_largest_move_Å": 5.5, "lesser_sites_passed": 5}], "film's_bonds_changed_at_the_end": {"broken": {"Si–Si": 1, "Si–O": 2}, "made": {"Si–Si": 1, "Si–O": 2}}, "lasting_change_in_the_film_eV": 7.42}}}, "doubts": ["Some of these results are doubtful; see the notes after them."], "notes_on_the_results": {"doubts": ["In cell 1 the guest leaves the film damaged, so a lower way probably exists, which may be a collective one.", "In cell 2 the guest leaves the film damaged, so a lower way probably exists, which may be a collective one.", "In the single step over the highest top in cell 2, one of the film's atoms moves 0.8 Å, and the guest only 0.2 Å. That may be what frees the guest, or a lower chain may avoid it."]}, "run_times": ["further relaxations at one charge, in r²SCAN at the searches' cutoff, in our DFT code, 2 runs (109 atoms): 127 to 165 s each on one H100.", "a stretch of the search for hops, in r²SCAN at the searches' cutoff, in our DFT code, 8 runs (109 atoms): 786 to 4,216 s each on one H100.", "searches for saddles and their ends with a learned potential, and not DFT, 6 runs (109 atoms): 548 to 841 s each on one shared H100.", "bands that could complete a lower chain, in r²SCAN at the searches' cutoff, in our DFT code, 3 runs (109 atoms): 28 to 111 s each on one H100.", "single points in r²SCAN, with the search for lower states, in our DFT code, 8 runs (108 to 109 atoms): 84 to 1,102 s each on 8 vCPUs (AMD EPYC 9755).", "single points in r²SCAN, then r²SCAN+rVV10, then PBEsol, with the search for lower states, in our DFT code, 5 runs (109 atoms): 211 to 355 s each on 8 vCPUs (AMD EPYC 9755).", "single points in HSE06, then DD-PBE0, with the search for lower states, in our DFT code, 5 runs (109 atoms): 25 to 41 s each on one H100.", "relaxations of the film with the guest taken out, in r²SCAN at the searches' cutoff, in our DFT code, 3 runs (108 atoms): 355 to 693 s each on 4 vCPUs (AMD EPYC 9755).", "saddles from proposed paths, in r²SCAN at the searches' cutoff, in our DFT code (109 atoms): 564 s on one H100."]}